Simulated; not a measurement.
{"material": "KNb₀.₂₅Sb₀.₇₅O₃/Na₀.₅Ag₀.₅NbO₃ on KNb₀.₂₅Sb₀.₇₅O₃(001)", "family": "junctions of perovskite oxides", "design": {"substrate": "KNb0.25Sb0.75O3", "face": "001", "first": "KNb0.25Sb0.75O3", "second": "Na0.5Ag0.5NbO3"}, "junction": "KNb₀.₂₅Sb₀.₇₅O₃/Na₀.₅Ag₀.₅NbO₃ on KNb₀.₂₅Sb₀.₇₅O₃(001)", "structure": "perovskite", "substrate": "KNb₀.₂₅Sb₀.₇₅O₃", "face": "(001)", "method": {"program": "dft", "version": "0.2.0 for most permittivities and relaxations of superlattices", "settings": "PAW at 520 eV. Each layer is relaxed in r²SCAN as a strained bulk crystal. Its band edges are those of a dielectric-dependent hybrid, which is PBE0 with its share of exact exchange set once to the inverse of the layer's electronic permittivity in r²SCAN. r²SCAN adds the shifts from a finer k-mesh and from spin–orbit coupling. The potentials at the atoms of an r²SCAN superlattice line up the two layers, whose middles are held while the interfaces relax, and the barriers are the mean of its two interfaces'."}, "check_against_measurements": {"summary": "The barrier for holes was compared with five measured junctions (Schafranek et al., 2011; Treske et al., 2015; Baniecki et al., 2017; Kim et al., 2019; Hoffmann et al., 2026), which are too few for a verdict. Two of the five are photoemission values that their authors think 0.3 and 0.4 eV too small, and two more junctions were left out since laboratories disagree. Its mean error was 0.58 eV in a value, more than the measured values' mean size of 0.34 eV, and 0.43 eV in a change between two junctions, which beats predicting no change (0.73 eV) only through one of the five. Two barriers calculated as 1.1 eV were measured as 0.16 and 0.30 eV, and one calculated as −0.54 eV as 0.15 eV. HSE06, which hadn't been chosen beforehand, did better on the same five, with 0.37 eV in a value and 0.16 eV in a change. The barrier for electrons did worse than predicting no change, with a mean error of 1.2 eV on six junctions, whose values were derived from valence offsets and gaps, or from tunnelling fits that their authors call underestimates (Kim et al., 2017 and 2019; Cho et al., 2021). Alloys and the gaps are unchecked.", "properties": {"barrier for holes": {"bar": "missed, with too few cases, an error in a change of 0.43 eV, against a bar of 0.35 and 0.73 for predicting no change, and an error in a value of 0.58 eV, against a bar of 0.17", "least_change_taken_as_resolved": "0.75 eV"}}, "failed": {"barrier for electrons": "an error in a change of 0.83 eV, against a bar of 0.13 and 0.27 for predicting no change"}}, "warnings": "An alloy is one small ordered cell, the interfaces are undoped, and the atoms don't vibrate. Whether a layer could be grown, or would relax its strain, separate or take another structure, is untested. Each bulk layer keeps a centre of inversion, so a ferroelectric is calculated unpolarised. The superlattice's free planes can polarise. In five junctions with a titanate, barring their moves in the plane changed the r²SCAN line-up by up to 0.05 eV. Relaxed in the DFT code's r²SCAN, eleven alloys' lattice constants lay from 0.1% below to 0.8% above the interpolated ones, so an alloy's strains can be out by that much. Two B cations in equal amounts are in rock-salt order, whose gap may be far from a random alloy's. The layers share an AO plane at one interface and a BO₂ plane at the other, and the barriers are the mean of the two. Those planes leave no charge even where the cations' valences differ, so any electron gas is left out.", "definitions": "The barrier for electrons is the second layer's conduction edge less the first's, and that for holes is the first's valence edge less the second's. Of the four methods, the last is the result, and the only one that the check against measurements speaks of. The substrate only sets the lattice in the plane. Strain is positive under tension, against a lattice that in an alloy is interpolated linearly between calculated ones.", "barriers_from_the_first_layer_into_the_second_eV": {"r²SCAN": {"electrons": 0.46, "holes": -0.422}, "HSE06": {"electrons": 0.535, "holes": -0.501}, "dielectric-dependent hybrid": {"electrons": 0.374, "holes": -0.935}, "that hybrid with spin–orbit coupling": {"electrons": 0.366, "holes": -0.966}}, "calculated_alignment": "staggered (type II)", "layers": [{"material": "KNb₀.₂₅Sb₀.₇₅O₃", "is_an_ordered_model_of_an_alloy": true, "strains_along_the_cell_vectors_in_the_plane_percent": [0.0, 0.0], "principal_strains_in_the_plane_percent": [0.0, 0.0], "strain_along_the_growth_percent": -0.11, "mean_bonds_A": {"Nb–O": 1.988, "Sb–O": 1.985}, "mean_B_O_B_angles_degrees": {"in the plane": 179.9, "across the plane": 180.0}, "electronic_permittivity_r2scan": 4.33, "share_of_exact_exchange": 0.231, "orbitals_of_the_edges_r2scan": {"valence": {"O 2p": 1.0}, "conduction": {"O 2s": 0.186, "O 2p": 0.267, "Nb 5s": 0.024, "Nb 4d": 0.01, "Sb 5s": 0.494, "K 4s": 0.012}}, "gap_eV": {"r²SCAN": 1.656, "HSE06": 2.639, "dielectric-dependent hybrid": 3.194, "that hybrid with spin–orbit coupling": 3.201}, "structure_before_relaxing_A": {"symbols": ["O", "O", "O", "O", "O", "O", "O", "O", "O", "O", "O", "O", "Nb", "Sb", "Sb", "Sb", "K", "K", "K", "K"], "cell": [[5.618, 0.0, 0.0], [0.0, 5.618, 0.0], [0.0, 0.0, 7.945]], "positions": [[1.26405, 1.54495, -0.198626], [4.07305, 1.26405, 0.198626], [1.54495, 4.35395, -0.198626], [4.35395, 4.07305, 0.198626], [0.280898, 0.0, 1.98625], [2.528102, 2.809, 1.98625], [1.26405, 1.54495, 4.171126], [4.07305, 1.26405, 3.773874], [1.54495, 4.35395, 4.171126], [4.35395, 4.07305, 3.773874], [-0.280898, 0.0, 5.95875], [3.089898, 2.809, 5.95875], [0.0, 0.0, 0.0], [2.809, 2.809, 0.0], [0.0, 0.0, 3.9725], [2.809, 2.809, 3.9725], [2.809, 0.0, 1.98625], [0.0, 2.809, 1.98625], [2.809, 0.0, 5.95875], [0.0, 2.809, 5.95875]]}, "structure_after_relaxing_A": {"symbols": ["O", "O", "O", "O", "O", "O", "O", "O", "O", "O", "O", "O", "Nb", "Sb", "Sb", "Sb", "K", "K", "K", "K"], "cell": [[5.618, 0.0, 0.0], [0.0, 5.618, 0.0], [-1.2e-05, -1e-06, 7.935892]], "positions": [[1.405523, 1.405487, 7.935468], [4.212516, 1.405538, 0.000509], [1.405472, 4.212461, 7.935383], [4.212465, 4.212512, 0.000424], [0.000652, -6.4e-05, 1.9891], [2.808077, 2.8091, 1.98828], [1.404387, 1.406469, 3.968524], [4.211529, 1.404394, 3.96723], [1.406459, 4.213605, 3.968663], [4.213601, 4.21153, 3.967368], [5.617336, 6.3e-05, 5.946793], [2.809911, 2.808899, 5.947612], [0.0, -0.0, -0.0], [2.809, 2.809, -0.0], [-6e-06, -0.0, 3.967946], [2.808994, 2.809, 3.967946], [2.808973, 1.2e-05, 1.991349], [-4.9e-05, 2.809005, 1.991348], [2.809015, -1.3e-05, 5.944544], [3.7e-05, 2.808994, 5.944545]]}}, {"material": "Na₀.₅Ag₀.₅NbO₃", "is_an_ordered_model_of_an_alloy": true, "strains_along_the_cell_vectors_in_the_plane_percent": [1.72, 1.72], "principal_strains_in_the_plane_percent": [1.72, 1.72], "strain_along_the_growth_percent": -0.32, "mean_bonds_A": {"Nb–O": 1.999}, "mean_B_O_B_angles_degrees": {"in the plane": 162.6, "across the plane": 159.7}, "electronic_permittivity_r2scan": 6.34, "share_of_exact_exchange": 0.158, "orbitals_of_the_edges_r2scan": {"valence": {"O 2p": 0.543, "Nb 4d": 0.009, "Ag 4d": 0.442}, "conduction": {"Nb 4d": 1.0}}, "gap_eV": {"r²SCAN": 1.694, "HSE06": 2.673, "dielectric-dependent hybrid": 2.633, "that hybrid with spin–orbit coupling": 2.602}, "structure_before_relaxing_A": {"symbols": ["O", "O", "O", "O", "O", "O", "O", "O", "O", "O", "O", "O", "Nb", "Nb", "Nb", "Nb", "Na", "Ag", "Na", "Ag"], "cell": [[5.618, 0.0, 0.0], [0.0, 5.618, 0.0], [0.0, 0.0, 7.73148]], "positions": [[1.26405, 1.54495, -0.19328], [4.07305, 1.26405, 0.19328], [1.54495, 4.35395, -0.19328], [4.35395, 4.07305, 0.19328], [0.280911, 0.0, 1.93287], [2.528089, 2.809, 1.93287], [1.26405, 1.54495, 4.059019], [4.07305, 1.26405, 3.67246], [1.54495, 4.35395, 4.059019], [4.35395, 4.07305, 3.67246], [-0.280911, 0.0, 5.79861], [3.089911, 2.809, 5.79861], [0.0, 0.0, 0.0], [2.809, 2.809, 0.0], [0.0, 0.0, 3.86574], [2.809, 2.809, 3.86574], [2.809, 0.0, 1.93287], [0.0, 2.809, 1.93287], [2.809, 0.0, 5.79861], [0.0, 2.809, 5.79861]]}, "structure_after_relaxing_A": {"symbols": ["O", "O", "O", "O", "O", "O", "O", "O", "O", "O", "O", "O", "Nb", "Nb", "Nb", "Nb", "Na", "Ag", "Na", "Ag"], "cell": [[5.618, 0.0, 0.0], [0.0, 5.618, 0.0], [0.0, 0.0, 7.785738]], "positions": [[1.283684, 1.525102, 7.454726], [4.048325, 1.239865, 0.030353], [1.569675, 4.378135, 7.755386], [4.334316, 4.092898, 0.331012], [0.24338, 0.250516, 1.946435], [2.520015, 2.615168, 1.946435], [1.283684, 1.525102, 4.223881], [4.048325, 1.239865, 3.862516], [1.569675, 4.378135, 3.923222], [4.334316, 4.092898, 3.561857], [5.37462, -0.250516, 5.839304], [3.097985, 3.002832, 5.839304], [-0.0, -0.0, -0.0], [2.809, 2.809, -0.0], [-0.0, -0.0, 3.892869], [2.809, 2.809, 3.892869], [2.822757, -0.020123, 1.946435], [0.015596, 2.784559, 1.946435], [2.795243, 0.020123, 5.839304], [-0.015596, 2.833441, 5.839304]]}}], "superlattice": {"thicknesses_A": {"KNb₀.₂₅Sb₀.₇₅O₃": 21.8, "Na₀.₅Ag₀.₅NbO₃": 25.3}, "atoms_held": [1, 3, 6, 8, 11, 14, 17, 20, 23, 26, 29, 31, 34, 36, 39, 42, 45, 48, 51, 53, 56, 59, 63, 66, 70, 73, 76, 79, 82, 85, 89, 92, 95, 98, 102, 105, 108, 111, 115, 118], "structure_before_relaxing_A": {"symbols": ["O", "O", "O", "O", "O", "O", "O", "O", "O", "O", "O", "O", "O", "O", "O", "O", "O", "O", "O", "O", "O", "O", "O", "O", "O", "O", "O", "O", "O", "O", "O", "O", "O", "Nb", "Nb", "Nb", "Sb", "Sb", "Sb", "Sb", "Sb", "Sb", "Sb", "Sb", "K", "K", "K", "K", "K", "K", "K", "K", "K", "K", "K", "O", "O", "O", "O", "O", "O", "O", "O", "O", "O", "O", "O", "O", "O", "O", "O", "O", "O", "O", "O", "O", "O", "O", "O", "O", "O", "O", "O", "O", "O", "O", "O", "O", "O", "O", "O", "O", "O", "O", "Nb", "Nb", "Nb", "Nb", "Nb", "Nb", "Nb", "Nb", "Nb", "Nb", "Nb", "Nb", "Nb", "Na", "Na", "Na", "Ag", "Ag", "Ag", "Na", "Na", "Na", "Na", "Ag", "Ag", "Ag"], "cell": [[5.618, 0.0, 0.0], [0.0, 5.618, 0.0], [-3.3e-05, -3e-06, 47.127352]], "positions": [[1.405502, 1.405485, 47.126927], [1.405523, 1.405487, 7.935468], [1.405511, 1.405486, 15.87136], [4.212504, 1.405537, 7.936401], [4.212492, 1.405536, 15.872293], [1.405451, 4.212459, 47.126842], [1.405472, 4.212461, 7.935383], [1.40546, 4.21246, 15.871275], [4.212453, 4.212511, 7.936316], [4.212441, 4.21251, 15.872208], [0.000652, 5.617936, 1.9891], [0.00064, 5.617935, 9.924992], [0.000628, 5.617934, 17.860884], [2.808077, 2.8091, 1.98828], [2.808065, 2.809099, 9.924172], [2.808053, 2.809098, 17.860064], [1.404387, 1.406469, 3.968524], [1.404375, 1.406468, 11.904416], [1.404363, 1.406467, 19.840308], [4.211529, 1.404394, 3.96723], [4.211517, 1.404393, 11.903122], [4.211505, 1.404392, 19.839014], [1.406459, 4.213605, 3.968663], [1.406447, 4.213604, 11.904555], [1.406435, 4.213603, 19.840447], [4.213601, 4.21153, 3.967368], [4.213589, 4.211529, 11.90326], [4.213577, 4.211528, 19.839152], [5.617336, 6.3e-05, 5.946793], [5.617324, 6.2e-05, 13.882685], [2.809911, 2.808899, 5.947612], [2.809899, 2.808898, 13.883504], [2.809887, 2.808897, 21.819396], [0.0, -0.0, -0.0], [5.617988, 5.617999, 7.935892], [5.617976, 5.617998, 15.871784], [2.808988, 2.808999, 7.935892], [2.808976, 2.808998, 15.871784], [5.617994, -0.0, 3.967946], [5.617982, -1e-06, 11.903838], [5.61797, 5.617998, 19.83973], [2.808994, 2.809, 3.967946], [2.808982, 2.808999, 11.903838], [2.80897, 2.808998, 19.83973], [2.808973, 1.2e-05, 1.991349], [2.808961, 1.1e-05, 9.927241], [2.808949, 1e-05, 17.863133], [5.617951, 2.809005, 1.991348], [5.617939, 2.809004, 9.92724], [5.617927, 2.809003, 17.863132], [2.809015, 5.617987, 5.944544], [2.809003, 5.617986, 13.880436], [3.7e-05, 2.808994, 5.944545], [2.5e-05, 2.808993, 13.880437], [1.3e-05, 2.808992, 21.816329], [1.283651, 1.525099, 23.439125], [1.283651, 1.525099, 31.224863], [1.283651, 1.525099, 39.010601], [4.048292, 1.239862, 23.80049], [4.048292, 1.239862, 31.586228], [4.048292, 1.239862, 39.371966], [4.048325, 1.239865, 0.030353], [1.569642, 4.378132, 23.739785], [1.569642, 4.378132, 31.525523], [1.569642, 4.378132, 39.311261], [4.334283, 4.092895, 24.101149], [4.334283, 4.092895, 31.886887], [4.334283, 4.092895, 39.672625], [4.334316, 4.092898, 0.331012], [0.243347, 0.250513, 25.716572], [0.243347, 0.250513, 33.50231], [0.243347, 0.250513, 41.288048], [2.519982, 2.615165, 25.716572], [2.519982, 2.615165, 33.50231], [2.519982, 2.615165, 41.288048], [1.283651, 1.525099, 27.994018], [1.283651, 1.525099, 35.779756], [1.283651, 1.525099, 43.565494], [4.048292, 1.239862, 27.632653], [4.048292, 1.239862, 35.418391], [4.048292, 1.239862, 43.204129], [1.569642, 4.378132, 27.693359], [1.569642, 4.378132, 35.479097], [1.569642, 4.378132, 43.264835], [4.334283, 4.092895, 27.331994], [4.334283, 4.092895, 35.117732], [4.334283, 4.092895, 42.90347], [5.374587, 5.367481, 21.823703], [5.374587, 5.367481, 29.609441], [5.374587, 5.367481, 37.395179], [5.374587, 5.367481, 45.180917], [3.097952, 3.002829, 29.609441], [3.097952, 3.002829, 37.395179], [3.097952, 3.002829, 45.180917], [5.617967, 5.617997, 23.770137], [5.617967, 5.617997, 31.555875], [5.617967, -3e-06, 39.341613], [2.808967, 2.808997, 23.770137], [2.808967, 2.808997, 31.555875], [2.808967, 2.808997, 39.341613], [2.809, 2.809, -0.0], [5.617967, 5.617997, 27.663006], [5.617967, 5.617997, 35.448744], [5.617967, -3e-06, 43.234482], [2.808967, 2.808997, 27.663006], [2.808967, 2.808997, 35.448744], [2.808967, 2.808997, 43.234482], [2.822724, 5.597874, 25.716572], [2.822724, 5.597874, 33.50231], [2.822724, 5.597874, 41.288048], [0.015563, 2.784556, 25.716572], [0.015563, 2.784556, 33.50231], [0.015563, 2.784556, 41.288048], [2.79521, 0.02012, 21.823703], [2.79521, 0.02012, 29.609441], [2.79521, 0.02012, 37.395179], [2.79521, 0.02012, 45.180917], [5.602371, 2.833438, 29.609441], [5.602371, 2.833438, 37.395179], [5.602371, 2.833438, 45.180917]]}, "structure_after_relaxing_A": {"symbols": ["O", "O", "O", "O", "O", "O", "O", "O", "O", "O", "O", "O", "O", "O", "O", "O", "O", "O", "O", "O", "O", "O", "O", "O", "O", "O", "O", "O", "O", "O", "O", "O", "O", "Nb", "Nb", "Nb", "Sb", "Sb", "Sb", "Sb", "Sb", "Sb", "Sb", "Sb", "K", "K", "K", "K", "K", "K", "K", "K", "K", "K", "K", "O", "O", "O", "O", "O", "O", "O", "O", "O", "O", "O", "O", "O", "O", "O", "O", "O", "O", "O", "O", "O", "O", "O", "O", "O", "O", "O", "O", "O", "O", "O", "O", "O", "O", "O", "O", "O", "O", "O", "Nb", "Nb", "Nb", "Nb", "Nb", "Nb", "Nb", "Nb", "Nb", "Nb", "Nb", "Nb", "Nb", "Na", "Na", "Na", "Ag", "Ag", "Ag", "Na", "Na", "Na", "Na", "Ag", "Ag", "Ag"], "cell": [[5.618, 0.0, 0.0], [0.0, 5.618, 0.0], [-3.3e-05, -3e-06, 47.127352]], "positions": [[1.439849, 1.321296, 46.963739], [1.405523, 1.405487, 7.935468], [1.401008, 1.408066, 15.855885], [4.212504, 1.405537, 7.936401], [4.208246, 1.408072, 15.876414], [1.38079, 4.143597, 47.095724], [1.405472, 4.212461, 7.935383], [1.400598, 4.214337, 15.873284], [4.212453, 4.212511, 7.936316], [4.208536, 4.21428, 15.892696], [0.048767, 5.650123, 1.985283], [0.00064, 5.617935, 9.924992], [0.024466, 5.651317, 17.865304], [2.766524, 2.750591, 1.994826], [2.808065, 2.809099, 9.924172], [2.758765, 2.779487, 17.862913], [1.404885, 1.402046, 4.00617], [1.404375, 1.406468, 11.904416], [1.428414, 1.382253, 19.95989], [4.216481, 1.401541, 3.965622], [4.211517, 1.404393, 11.903122], [4.195322, 1.404772, 19.859057], [1.408202, 4.210609, 3.965863], [1.406447, 4.213604, 11.904555], [1.407428, 4.23064, 19.872631], [4.214374, 4.209849, 3.93009], [4.213589, 4.211529, 11.90326], [4.200366, 4.2243, 19.760077], [5.609845, -0.011245, 5.948314], [5.617324, 6.2e-05, 13.882685], [2.822743, 2.818604, 5.948892], [2.809899, 2.808898, 13.883504], [2.873538, 2.928478, 21.807637], [0.008725, 0.091735, -0.018959], [5.617988, 5.617999, 7.935892], [5.618953, 5.624583, 15.873732], [2.808988, 2.808999, 7.935892], [2.804561, 2.811197, 15.872304], [5.622757, -0.000759, 3.965322], [5.617982, 5.617999, 11.903838], [5.608392, 5.619967, 19.846707], [2.808012, 2.802478, 3.972877], [2.808982, 2.808999, 11.903838], [2.808248, 2.822032, 19.841062], [2.811751, 0.018879, 1.992569], [2.808961, 1.1e-05, 9.927241], [2.802517, 0.005234, 17.870505], [5.623564, 2.825178, 1.992448], [5.617939, 2.809004, 9.92724], [5.611165, 2.812601, 17.869187], [2.81157, 5.615249, 5.944106], [2.809003, 5.617986, 13.880436], [0.000211, 2.80877, 5.944176], [2.5e-05, 2.808993, 13.880437], [0.031785, 2.803508, 21.790632], [1.575394, 1.202075, 23.548098], [1.283651, 1.525099, 31.224863], [1.229625, 1.559142, 39.006218], [4.328826, 1.559812, 23.838165], [4.048292, 1.239862, 31.586228], [3.993707, 1.193066, 39.362193], [4.216312, 1.368654, -0.028486], [1.209528, 4.059161, 23.809796], [1.569642, 4.378132, 31.525523], [1.608777, 4.410267, 39.306735], [4.006211, 4.385323, 23.943088], [4.334283, 4.092895, 31.886887], [4.358412, 4.052001, 39.687645], [4.189763, 4.199799, 0.125346], [0.194524, 0.188137, 25.732214], [0.243347, 0.250513, 33.50231], [0.205749, 0.230338, 41.274677], [2.557765, 2.61274, 25.71842], [2.519982, 2.615165, 33.50231], [2.513836, 2.607983, 41.286772], [1.207621, 1.592049, 27.983301], [1.283651, 1.525099, 35.779756], [1.205419, 1.600495, 43.537623], [3.98639, 1.177526, 27.650236], [4.048292, 1.239862, 35.418391], [3.987639, 1.17374, 43.205303], [1.652903, 4.448772, 27.698879], [1.569642, 4.378132, 35.479097], [1.647997, 4.467784, 43.233835], [4.399493, 4.02829, 27.329979], [4.334283, 4.092895, 35.117732], [4.403159, 4.013629, 42.934476], [5.449855, 5.557588, 21.801108], [5.392755, 5.348092, 29.607854], [5.374587, 5.367481, 37.395179], [5.431997, 5.4009, 45.172171], [3.093522, 2.966844, 29.608807], [3.097952, 3.002829, 37.395179], [2.98646, 2.94035, 45.157754], [5.777023, 5.632138, 23.76713], [5.617967, 5.617997, 31.555875], [5.597415, 5.810803, 39.313849], [2.938706, 2.847266, 23.789236], [2.808967, 2.808997, 31.555875], [2.844954, 2.986879, 39.36122], [2.835589, 2.91602, 0.001117], [5.590864, 5.825438, 27.689498], [5.617967, 5.617997, 35.448744], [5.821064, 5.660764, 43.241551], [2.850062, 3.015294, 27.640622], [2.808967, 2.808997, 35.448744], [3.010559, 2.780904, 43.200793], [2.862777, 5.768983, 25.70295], [2.822724, 5.597874, 33.50231], [2.90123, 5.669261, 41.279352], [0.06635, 2.837891, 25.713072], [0.015563, 2.784556, 33.50231], [0.124251, 2.872656, 41.274034], [2.918017, 0.013984, 21.735429], [2.777128, 0.140744, 29.622871], [2.79521, 0.02012, 37.395179], [2.936685, 0.042148, 45.174987], [5.627925, 2.903806, 29.645787], [5.602371, 2.833438, 37.395179], [5.673805, 2.893996, 45.193285]]}}, "run_times": ["r²SCAN relaxation of a strained layer in the DFT code, 4 runs (20 atoms): 37 to 136 s each on 16 vCPUs (AMD EPYC, Intel Xeon).", "r²SCAN bands and permittivity of a strained layer in the DFT code, 2 runs (20 atoms): 141 to 189 s each on 16 vCPUs (AMD EPYC, Intel Xeon).", "r²SCAN, HSE06, dielectric-dependent hybrid and spin–orbit levels of a strained layer in the DFT code, 2 runs (20 atoms): 147 to 193 s each on 16 vCPUs (AMD EPYC, Intel Xeon).", "r²SCAN relaxation of the superlattice (120 atoms): 322 s on 16 vCPUs (Intel Xeon)."]}